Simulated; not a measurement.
{"formula": "TaVO5", "space_group": "P4/n", "property": "lattice thermal conductivity", "of": {"temperature_K": 300}, "method": {"name": "the phonons' Boltzmann equation with three-phonon, four-phonon and isotope scattering, and wave-like tunnelling between branches, on forces from r²SCAN", "program": "The DFT code, phono3py 4.13 and FourPhonon 1.3, with our own scripts for the force constants", "known_error": "In our test of r²SCAN near 300 K on 44 crystals that are bonded in three dimensions, it lay typically 13% above single crystals' measured values and 50% above polycrystals', and one in ten was off by a factor of 2."}, "notes": ["The crystal is taken as perfectly ordered, and any mixing of its elements on one kind of site, as in a solid solution, would usually lower the conductivity, and greatly if their masses differ widely.", "The conductivity is a mean over directions, for the perfect lattice as it is at 0 K, whether or not that survives to this temperature.", "The force constants were fitted to the forces in 100 randomly displaced supercells, with Born charges found by perturbation theory with r²SCAN.", "The strongest bonds set the cubic forces' share, which says little of a loosely held atom.", "The carriers' medians are weighted by the heat that each mode carries, and that of the free path needn't be the product of the other two. These medians follow whichever modes still carry the heat, so more scattering can raise them.", "Branches are counted from the lowest at each wavevector.", "The phonons' mesh has 539 wavevectors, and a listed mode's share of the heat is that of all its equivalent wavevectors together. The modes nearest Γ also stand for the longer waves that the mesh misses, so their shares, and those of the lowest frequencies, depend on the mesh.", "Tunnelling between branches is in the conductivity, and is left out of the shares of the heat and of the medians.", "The grains' walls are taken to scatter every phonon. The values by axis within one grain have the bulk crystal's tunnelling.", "An element's sites are numbered in the order in which the structure lists them.", "Wavevectors q are in the reciprocal axes of the conventional cell.", "The values leave out spin–orbit coupling.", "The remaining notes are on the crystal's structure and ground state.", "In our tests on thirteen oxides of pentavalent V, the gap in r²SCAN was from 13% narrower than the measured one to 30% wider, and more often wider."], "values": {"conductivity_W_per_m_K": 5.7, "conductivity_by_axis_W_per_m_K": {"a": 6.2, "b": 6.2, "c": 4.7}, "isotopically_pure_conductivity_W_per_m_K": 5.7, "conductivity_in_100_nm_grains_W_per_m_K": 4.1, "conductivity_by_axis_within_one_100_nm_grain_W_per_m_K": {"a": 4.4, "b": 4.4, "c": 3.6}, "frequency_below_which_heat_is_carried_in_100_nm_grains_cm-1": {"50%": 83, "90%": 302}, "percent_of_heat_by_the_lowest_three_branches_in_100_nm_grains": 53, "lattice_thermal_diffusivity_mm2_per_s": 2.4, "isochoric_heat_capacity_MJ_per_m3_K": 2.34, "heat_carriers": {"median_free_path_nm": 19, "median_speed_km_per_s": 2.7, "median_lifetime_ps": 7.2, "percent_of_heat_capacity_that_carries_half_the_heat": 1.8}, "frequency_below_which_heat_is_carried_cm-1": {"50%": 65, "90%": 247}, "percent_of_heat_by_frequency_cm-1": {"0 to 50": 37, "50 to 100": 35, "100 to 150": 11, "150 to 200": 4, "200 to 250": 3, "250 to 300": 3, "300 to 350": 2, "over 350": 5}, "percent_of_heat_by_branch": {"1": 28, "2": 27, "3": 10, "4": 7, "5": 4, "6": 3, "7 to 42": 20}, "modes_that_carry_the_most_heat": [{"branch": 1, "at": "q = (1/7, 0, 0)", "equivalent_wavevectors": 4, "frequency_cm-1": 20, "speed_km_per_s": 2.8, "lifetime_ps": 120, "percent_of_heat": 5.5}, {"branch": 2, "at": "q = (1/7, 0, 0)", "equivalent_wavevectors": 4, "frequency_cm-1": 21, "speed_km_per_s": 3.0, "lifetime_ps": 100, "percent_of_heat": 5.3}, {"branch": 1, "at": "q = (1/7, 0, 1/11)", "equivalent_wavevectors": 8, "frequency_cm-1": 29, "speed_km_per_s": 2.7, "lifetime_ps": 53, "percent_of_heat": 3.9}, {"branch": 2, "at": "q = (1/7, 1/7, 1/11)", "equivalent_wavevectors": 8, "frequency_cm-1": 45, "speed_km_per_s": 3.5, "lifetime_ps": 25, "percent_of_heat": 2.8}, {"branch": 1, "at": "q = (1/7, 1/7, 0)", "equivalent_wavevectors": 4, "frequency_cm-1": 29, "speed_km_per_s": 2.9, "lifetime_ps": 58, "percent_of_heat": 2.3}, {"branch": 2, "at": "q = (1/7, 1/7, 0)", "equivalent_wavevectors": 4, "frequency_cm-1": 40, "speed_km_per_s": 3.8, "lifetime_ps": 31, "percent_of_heat": 2.2}, {"branch": 1, "at": "q = (0, 0, 1/11)", "equivalent_wavevectors": 2, "frequency_cm-1": 21, "speed_km_per_s": 2.6, "lifetime_ps": 92, "percent_of_heat": 1.9}, {"branch": 2, "at": "q = (0, 0, 1/11)", "equivalent_wavevectors": 2, "frequency_cm-1": 21, "speed_km_per_s": 2.6, "lifetime_ps": 92, "percent_of_heat": 1.9}], "heat_capacity_weighted_anharmonic_linewidth_percent_of_frequency": 2.5, "cubic_forces_at_classical_thermal_displacements_percent_of_harmonic": 14, "four_phonon_percent_of_heat_carrying_phonons_scattering": 10, "tunnelling_percent_of_conductivity": 7}, "structure": {"origin_choice": 2, "cell": {"a": 6.749, "c": 3.989}, "sites": [["Ta", "2c", 0.25, 0.25, 0.2886], ["V", "2a", 0.25, 0.75, 0], ["O", "2c", 0.25, 0.25, 0.7442], ["O", "8g", 0.0417, 0.719, 0.7636]], "relaxed_in": "r²SCAN", "starting_structure": "a calculated one from the Open Quantum Materials Database"}, "ground_state": {"method": "r²SCAN", "program": "dft", "energy_above_hull_meV_per_atom": 26, "magnetic_order": "none"}, "notes_on_the_results": {"notes": ["The conductivity would be 11% higher without four-phonon scattering, and 1% lower in the relaxation-time approximation.", "Our own correction for the longest sound waves, which phono3py's mesh samples poorly, gives 11% of the conductivity.", "Tunnelling isn't calculated again for the mean values without four-phonon scattering, with one isotope of each element and in grains, but is held at 0.38 W/(m K).", "By the fitted force constants, the lowest optical mode at Γ is 73 cm⁻¹, moving the atoms mostly perpendicular to c, with 76% of its kinetic energy on Ta and 15% on O; and the lowest mode of the waves that double the cell, at Z, is 51 cm⁻¹, moving the atoms mostly perpendicular to c, with 40% of its kinetic energy on Ta, 37% on O (33% on O2) and 22% on V.", "A separate calculation of its harmonic spectrum, by frozen waves, found no imaginary mode at its own wavevectors.", "The remaining notes are on the crystal's structure and ground state.", "The crystal lies 26 meV per atom above another structure of this formula, a measured one (COD 1001386) in space group Pnma."]}, "run_times": {"this_property": ["Drawing of randomly displaced supercells: 2 s on 4 vCPUs (Intel Xeon).", "r²SCAN single point, 54 runs: from 16 s (42 atoms, 6 k-points) to 37 s (70 atoms, 4 k-points) on 4 vCPUs (AMD EPYC), summing to 25 min.", "r²SCAN single point, 50 runs: from 9 s (56 atoms, 2×2×2 k-mesh) to 21 s (70 atoms, 2×2×2 k-mesh) on 16 vCPUs (AMD EPYC), summing to 12 min.", "r²SCAN DFPT permittivity and Born charges with their ground state (14 atoms, 80 k-points, further k-points of its own for the field's response): 14 s on 16 vCPUs (AMD EPYC).", "phono3py and FourPhonon, phonon Boltzmann transport with three-phonon scattering and randomly sampled four-phonon processes, after a fit of force constants to given forces (14 atoms, 539 three-phonon q-points): 4.7 min on 16 vCPUs (AMD EPYC).", "Together these used 6.0 vCPU-hours."]}}